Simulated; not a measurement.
{"formula": "PaCl4", "space_group": "I4_1/amd", "property": "effective masses", "method": {"name": "r²SCAN+rVV10 without spin–orbit coupling or phonons, as the bare bands' conductivity masses, averaged over each edge's carriers at 300 K", "program": "The DFT code and BoltzTraP2 26.3.1"}, "notes": ["A carrier's mass is the harmonic mean over directions.", "The distance to the next band is the least at one k-point, among the states within 0.1 eV of the edge.", "The moments are held in their order, which a real crystal may have lost at 300 K. Another order, even of nearly the same energy, can halve or double a heavy mass.", "Values are capped at 50 mₑ. A heavier mass is only rough, and the interpolation's noise can make it far too light.", "In reality an actinide's 5f bands are much changed by spin–orbit coupling and by correlation, which are left out, so the figures for any edge that is made of them are only a rough guide.", "Coordinates of k are in the reciprocal axes of the conventional cell.", "The remaining notes are on the crystal's structure and ground state.", "Few compounds of Pa have been made, so a missing competing phase is likelier than usual.", "A partly filled 5f shell has several states in r²SCAN, and a calculation can end in one that is up to 0.1 eV per atom above the lowest, with another gap and another ranking of the magnetic orders.", "r²SCAN puts the filled 5f levels of protactinium too high and the empty ones too low, so the real gap may be much wider than r²SCAN's, as it was by 1.5 to 2 eV in our tests of three dioxides.", "With spin–orbit coupling a gap in r²SCAN+rVV10 is usually too narrow, so it needn't be nearer the real one than the gap without.", "r²SCAN+rVV10 can choose the wrong magnetic order, or give one to a crystal that really has none."], "caution": "Some of these results are doubtful; see the notes after them.", "values": {"electron_mass_mₑ": 14, "electron_masses_by_direction_mₑ": {"in the ab plane": 11, "along c": 31}, "electron_density_of_states_mass_mₑ": 13, "effective_density_of_conduction_states_at_300_K_per_cm3": 1.1e+21, "conduction_bottom_at": "near k = (0, 0, 0.52)", "distance_to_the_next_conduction_band_of_its_spin_eV": 0.11, "hole_mass_mₑ": "over 50", "hole_masses_by_direction_mₑ": {"in the ab plane": "over 50", "along c": "over 50"}, "hole_density_of_states_mass_mₑ": 23, "effective_density_of_valence_states_at_300_K_per_cm3": 2.8e+21, "valence_top_at": "zone-boundary point k = (1, 0, 0)", "distance_to_the_next_valence_band_of_its_spin_eV": 2.19}, "structure": {"origin_choice": 2, "cell": {"a": 8.384, "c": 7.481}, "sites": [["Pa", "4a", 0, 0.75, 0.125], ["Cl", "16h", 0, 0.0619, 0.2009]], "relaxed_in": "r²SCAN+rVV10", "starting_structure": "a measured one from the Crystallography Open Database"}, "ground_state": {"method": "r²SCAN+rVV10", "program": "dft", "energy_above_hull_meV_per_atom": 0, "magnetic_order": "antiferromagnetic"}, "notes_on_the_results": {"notes": ["Holes, whose edge lies at the zone-boundary point k = (1, 0, 0): 170 mₑ in the ab plane and 64 along c, with a harmonic mean of 110. Their density-of-states mass, with all bands and valleys, is 22.9 mₑ. At the edge's own wavevector, the next band of its spin lies 2.55 eV lower. Among the states within 0.1 eV of the edge, that vertical distance falls to about 2.19 eV.", "The gap of these bands, 0.86 eV, is well under HSE06's, 3.04, so their edges may be other states than the real ones, or have other shapes.", "The remaining notes are on the crystal's structure and ground state.", "The ground state's moments on protactinium are the spins alone, without the orbital moments that spin–orbit coupling brings. The real moments on protactinium, and their order, may be quite different, or they may vanish."], "on_the_method": {"known_error": "We have no test on magnets or on bands as narrow as its electrons' and holes', whose masses depend strongly on the functional, and whose real carriers often hop as small polarons."}}, "run_times": {"this_property": ["r²SCAN+rVV10 single point with band energies, 5 runs (10 atoms, 192 k-points, spin-polarised): from 34 s (bands at 1 k-point) to 84 s (bands at 320 k-points) on 16 vCPUs (AMD EPYC), summing to 4.6 min.", "BoltzTraP2, band interpolation and Boltzmann transport (10 atoms, 8 bands, 75 irreducible k-points): 5 s on 4 vCPUs (Intel Xeon).", "Together these used 74 vCPU-minutes."]}}